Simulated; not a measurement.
{"fragment": "COH", "formula": "CHO", "face": "Al₃Ta(110)", "about": "Part of a network of reactions for the thermal atomic layer deposition of Al3Ta on itself. The slab was cut from the crystal at rev-vdW-DF2's lattice (a = 3.846, c = 8.550 Å), and is 8.1 Å thick, with its lowest 57% of atoms held and Al outermost. In rev-vdW-DF2 it had the lowest surface energy of 23 endings of 9 low-index faces that aren't polar, each in its smallest cell, at chemical potentials midway between those of the film's equilibria with its two neighbouring solids. In rev-vdW-DF2's tests of this slab with Cl, CO and an adatom, a finer k-mesh than the energies' moved an energy of adsorption by up to 0.01 eV (0.7%), a wider cell (where the site was the same) by 0.01 eV (0.6%), and more held layers by 0.04 eV (2.3%), where the percentages are of those energies' mean size.", "method": "Plane-wave PAW DFT. rev-vdW-DF2 made the structures and vibrations, from starts that learned potentials proposed, and r²SCAN+rVV10, optB88-vdW and RPBE are single points on those structures. optB88-vdW is close kin to rev-vdW-DF2, so their agreement shows little, and RPBE has no dispersion, so it binds large fragments too weakly. A star marks what is adsorbed. Each fragment is alone in its cell on a clean face, where a film that grows is crowded and rough. Energies are electronic, with no zero-point energy unless they say so. The slab is Al66Ta18, with its lowest 48 atoms held, in a cell of 1.40 nm² by 25 Å, with a dipole correction. Its k-mesh is 2×2 shifted for structures and 3×3 for energies, which are extrapolated from a Gaussian smearing of 0.2 eV. Each energy had a search for lower electronic states. rev-vdW-DF2's also tested for a magnet, and the other methods have spin only where it found one. Free molecules and solids were relaxed in rev-vdW-DF2 too, in cells and meshes of their own, and each method has one cutoff for them and the slab. Atoms count as bonded within 1.22 times the sum of their covalent radii plus 0.1 Å, and hollows of different stacking aren't told apart. Wavenumbers are with the slab held still, so by the reduced mass the stretch of a bond to one of its atoms is too low, by up to about half where that atom is much the lighter.", "search": "The learned potential PET-MAD relaxed 40 starts, which were made by docking it at random sites. It then tried 16 changes to the lowest. Another learned potential relaxed 96 more starts. DFT relaxed 3 of the proposed structures.", "known_errors": ["Against 9 binding energies of H, O and small molecules on Ru, Rh and Ir, derived from measurements, the mean absolute error was 0.33 eV (29% of the mean size) in rev-vdW-DF2, 0.49 (43%) in r²SCAN+rVV10, 0.33 (29%) in optB88-vdW and 0.29 (25%) in RPBE. In rev-vdW-DF2, all of them were too strong. RPBE's error is mostly that of NH₃ and two alkanes, which it binds too weakly or not at all. In rev-vdW-DF2, 7 differences between them of over 0.2 eV (0.61 on average) were 25% off, and 100% had the right sign. So rev-vdW-DF2 missed our pass mark (0.2 eV and 25%, with differences under 50% off and 85% right in sign). Trends between faces are barely tested. No measured case had a halogen, a precursor or a large ligand, or was on Mo or a compound.", "A random 75 early fragments were searched again, about three times as hard and from another seed. In rev-vdW-DF2 that found a state over 0.1 eV lower (3% of a mean formation energy) in 6 of them, by at most 0.8 eV. The larger ones among them had had about 50 to 65 starts on PET-MAD, where later ones have 112."], "formation_energy_eV": {"reaction": "CH4(g) + H2O(g) → COH* + 2.5 H2(g)", "rev-vdW-DF2": 2.38, "r²SCAN+rVV10": 2.7, "optB88-vdW": 2.33, "RPBE": 2.98, "range": "0.65 eV, 25% of their mean size (0.37 eV without RPBE)", "signs": "agree"}, "in_rev-vdW-DF2": {"bonded": "C to 2 Al and 1 Ta", "bonds_to_the_slab_Å": {"C1–Al(s)": [2.0, 2.06], "C1–Ta(s)": [2.14]}, "own_bonds_Å": {"C1–O2": 1.38, "O2–H3": 0.99}, "bader_charge_e": -1.62, "bader_charges_e": {"C1": -1.07, "O2": -1.06, "H3": 0.51}, "work_function_eV": {"clean": 4.01, "with_it": 4.13}, "d_band_centre_of_the_bonded_atoms_when_clean_eV": 0.47, "largest_move_of_a_slab_atom_Å": 0.23, "wavenumbers_cm-1": "141 185 237 352 396 496 1048 1216 3369", "poses_and_their_eV_above_it_on_the_structures_mesh": [["C to 2 Al and 1 Ta", 0.0], ["C to 2 Al and 1 Ta", 0.08]], "structure_Å": "C1 0.00 0.00 0.75; O2 -0.05 -0.47 2.05; H3 -0.19 -1.45 1.99; Ta(s) -0.07 -0.98 -1.15; Al(s) -1.50 1.24 0.06; Al(s) 1.40 1.29 0.11"}, "run_times": ["a search for a fragment's poses with the learned potential PET-MAD (87 atoms): 174 s on 16 vCPUs (AMD EPYC).", "relaxations with a learned potential, and not DFT (87 atoms): 12 s on one shared H100.", "rev-vdW-DF2 relaxation of a slab, 4 runs (84 to 87 atoms): 35 to 206 s each on 16 vCPUs (AMD EPYC, Intel Xeon).", "rev-vdW-DF2 single point on a slab, with a search for lower electronic states, 3 runs (84 to 87 atoms): 18 to 240 s each on 16 vCPUs (AMD EPYC).", "r²SCAN+rVV10 single point on a slab, with a search for lower electronic states, 2 runs (84 to 87 atoms): 126 to 261 s each on 16 vCPUs (AMD EPYC, Intel Xeon).", "optB88-vdW single point on a slab, with a search for lower electronic states, 2 runs (84 to 87 atoms): 29 to 201 s each on 16 vCPUs (AMD EPYC, Intel Xeon).", "RPBE single point on a slab, with a search for lower electronic states, 2 runs (84 to 87 atoms): 28 to 39 s each on 16 vCPUs (AMD EPYC).", "rev-vdW-DF2 force constants of an adsorbate by finite differences in the DFT code (87 atoms): 1,071 s on 16 vCPUs (Intel Xeon)."]}